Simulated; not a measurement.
{"reaction": "[HfCl₂(OH)₂(H₂O)₂] + Cl⁻ + H⁺ ⇌ [HfCl₃(OH)(H₂O)₂] + H₂O", "what": "Exchange of hydroxide, oxide or water for Cl⁻, and a proton, to give Hf(IV) with 3 × chloride, at a net charge of 0", "ligand": {"name": "chloride", "as_a_neutral_molecule": "HCl", "SMILES_without_its_movable_protons,_and_with_its_donors_numbered": "[Cl-:1]"}, "about": "An equilibrium in water at 25 °C and infinite dilution, of the sort that decides what wet etches, cleans and polishes dissolve and keep in solution. A complex here has one central atom, and is given in its lowest form found, with whatever number of bound waters that has. Ions and ligands are crossed to fill series, so many of these species would really precipitate, polymerise or react further, or form too slowly to be seen, and none of that is considered.", "series": ["Exchange of hydroxide, oxide or water for Cl⁻, and a proton, to give M(IV) with 3 × chloride, at a net charge of 0", "Exchange of hydroxide, oxide or water for L, with a charge of −1, and a proton, to give Hf(IV) with 3 × L, at a net charge of 0", "Exchange of hydroxide, oxide or water for Cl⁻, and a proton, to give Hf(IV) with n × chloride, at a net charge of 0", "Exchange of hydroxide, oxide or water for Cl⁻, and a proton, to give Hf(IV) with 3 × chloride, at a net charge of q"], "method": {"solvent": "There are two models of the water, both inside a continuum. The fuller one gives each solute 12 explicit outer waters, beyond any that are bound to its centre. The other has no outer waters. The continuum has no hydrogen bonds, and hydrates small or highly charged ions too weakly, so without outer waters a reaction that neutralises charge is often too favourable by many powers of ten.", "structures": "The learned potential OrbMol-v2, with a cheap continuum and corrections from DFT, searched the number of bound waters, the donors, the protons' places, the shape and the conformation. The lowest forms were then relaxed in B3LYP-D4 by PySCF, in C-PCM water with SMD's radii, with def2-SVP on H to F, def2-TZVP on heavier atoms (less the main groups' f functions), and diffuse functions on N, chalcogens and halogens. They were ranked by their free energy in ωB97M-V, the main method, less 8 kJ/mol for each bound water, which is our estimate of its gain from outer waters. The lowest was given outer waters, as were any close second and any likely form with one or two more bound waters, which may last only among outer ones. The lowest of those was then taken, by that method and the potential's vibrations, or by DFT's own where those were in doubt. It's used in every method. The model with no outer waters uses the form from which that cluster was begun, which needn't be its own lowest. Except under its clusters, a species is described below as it is with no outer waters.", "outer_waters": "The learned potential searched about 250 arrangements of the outer waters on that form, and B3LYP-D4 relaxed the whole of the likeliest cluster in which the solute keeps its protons and ligands. Its vibrations are from one-sided differences of DFT's forces, less the potential's estimate of their anharmonic error. A solute X has the chemical potential of X(H₂O)₁₂, less that of (H₂O)₁₂ at a twelfth of the liquid's concentration. One minimum so stands for the liquid's many arrangements. Bound waters may come off as it relaxes, which leaves more than 12 outer ones, and those further ones are subtracted at water's own chemical potential. The solute's conformation isn't searched again among the waters, so it may keep an inner hydrogen bond that they would really open. A free ligand, or an ion with only water's ligands, usually has the mean of two or three independent searches. Any CCSD(T) value with outer waters is ωB97M-V's, plus what CCSD(T) changes in the reaction without them, in which each proton is for this counted as H₃O⁺ less H₂O. There is none if a species has another form among the waters.", "free_energies": "All methods share the terms for nuclear motion: a rigid rotor with B3LYP-D4's unscaled harmonic vibrations, from differences of its forces, with Grimme's free-rotor entropy for modes under about 100 cm⁻¹. Small imaginary wavenumbers, which waters' nearly free turns often give, count as real. The terms include the spin's multiplicity and the symmetry number, which for a complex and its clusters is that of its donors on the nearest ideal polyhedron, halved if it's chiral and its ligand isn't. A linear complex has the whole molecule's, if that is larger. Other forms, conformers and orbital degeneracy aren't counted. Solutes are at 1 mol/L, and water is the pure liquid.", "stand_ins": "So it searched again, with a closed-shell element standing in for the centre, for the outer waters of [HfCl₂(OH)₂(H₂O)₂], and for the outer waters of [HfCl₃(OH)(H₂O)₂]. DFT relaxed both results with the real element, and the second was taken if it was clearly lower or a new form.", "energies": "Final energies are single points by PySCF, in the def2-TZVPD basis with density fitting, in SMD's continuum of water at 25 °C, with SMD18's radii for Br and I and at least 2 Å for each metal. Elements past Kr have def2's scalar-relativistic core potentials, and there is no other relativity, no spin–orbit coupling and no counterpoise correction. The second continuum is C-PCM, with 1.2 times the van der Waals radii (1.32 Å for H, and at least 2.4 Å for metals) and no surface tensions. The values in a vacuum are on the same structures. There most ions with two or more negative charges don't bind their last electrons, which only the basis holds in. CCSD(T) is a composite estimate of its basis limit in a vacuum, with ωB97M-V's solvation energy added: Hartree–Fock in quadruple zeta, MP2's correlation extrapolated from triple and quadruple zeta (both by PySCF), and Psi4's DLPNO-CCSD(T) less its local MP2 in triple zeta, with its normal cut-offs, but for a tight one on pairs and looser ones on triples. The bases are jun-cc-pV(n+d)Z for H, B to F and Al to Cl, cc-pwCVnZ for the d block, and aug-cc-pwCVnZ less its highest diffuse shell for the heavier p block, with core potentials from Cu on. The d block's outer cores and the heavier p block's d shells are correlated, and other cores are frozen. On 14 small reactions of ours, the local approximation was 0.014 eV (0.6% of their mean size) from canonical CCSD(T) on average, and at most 0.04 eV (3%), and bound every complex a little too weakly. ωB97M-V was repeated in def2-QZVPPD, as a check of the basis. Psi4 repeated ωB97M-V as a second code, with PCMSolver's IEF-PCM on the same spheres, in the median of five tilings. It began from PySCF's orbitals in a small basis, and took from PySCF SMD's surface tensions and any core potentials' integrals.", "water": "With outer waters, a water molecule's chemical potential is the step from (H₂O)₁₂ to (H₂O)₁₃, by the means of about 16 searches of each. Without them, it's that of one molecule in the continuum, at 55.34 mol/L.", "protons": "With outer waters, the proton's chemical potential is calculated, as the step from (H₂O)₁₂ to H⁺(H₂O)₁₂. Without them it isn't calculated: its hydration free energy is −1112.5 kJ/mol, which Tissandier and colleagues derived from measurements (as given by Kelly, Cramer and Truhlar, J. Phys. Chem. B 111, 408).", "properties": "Charges, spins and Wiberg's bond orders are of ωB97M-V's orbitals in SMD, in intrinsic atomic orbitals that are built on the free atoms' Hartree–Fock orbitals. The frontier levels are that calculation's too, where the lowest empty one is often a diffuse state, and the dipole is about the centre of mass.", "tests": "Of 464 species that were searched again with twice the starts, 13 came out over 14 kJ/mol lower with outer waters, which is 2.5 powers of ten in a constant, and 13 as much higher. The largest fall was 25 kJ/mol. Of 925 searches of outer waters on ions that had several, 1 ended over 25 kJ/mol above their middle one, or the lower of two. Such a stray is left out, but wouldn't be noticed in a complex with a ligand, which nearly always has only one. In 189 reactions with no outer waters, ωB97M-V/def2-QZVPPD was 2.9 kJ/mol from the main method on average (4.2% of their free energies' mean size). In 189 reactions with no outer waters, ωB97M-V by Psi4 was 0.9 kJ/mol from the main method on average (1.3% of their free energies' mean size).", "runs": "The runs below include those on rival forms, whose warnings needn't apply to the forms that are used."}, "results": [{"model": "with 12 outer waters", "equation": "[HfCl₂(OH)₂(H₂O)₂] + Cl⁻ + H⁺ ⇌ [HfCl₃(OH)(H₂O)₂] + H₂O", "known_error": "We found too few measured constants of this sort to check it. As a rough guide, this is the check of our binding constants. Against 553 binding constants that were measured, or follow from measured constants, ωB97M-V's values with 12 outer waters were 2.5 powers of ten off on average (50% of their mean size), with a mean error of +1.8.", "scatter": "Independent searches of one solute's outer waters scatter by about 6 kJ/mol, which here is a standard deviation of about 1.5 in the value.", "log₁₀ K of exchange": {"ωB97M-V": -0.4, "PBE0-D3(BJ)": -0.9, "r²SCAN-D4": -1.2, "CCSD(T)": 1.3}, "agreement": "The 4 methods differ in sign, and span 2.5. They share the structures and the model of the water, whose errors aren't in that spread."}, {"model": "with no outer waters", "equation": "[HfCl₂(OH)₂(H₂O)₂] + Cl⁻ + H⁺ ⇌ [HfCl₃(OH)(H₂O)₂] + H₂O", "known_error": "We found too few measured constants of this sort to check it. As a rough guide, this is the check of our binding constants. Against 553 binding constants that were measured, or follow from measured constants, ωB97M-V's values with no outer waters were 9.3 powers of ten off on average (185% of their mean size), with a mean error of +9.3.", "log₁₀ K of exchange": {"ωB97M-V": 3.9, "PBE0-D3(BJ)": 7.2, "r²SCAN-D4": 5.7, "LC-ωPBE-D3(BJ)": 7.4, "CCSD(T)": 7.1}, "agreement": "The 5 methods agree in sign, and span 3.5, or 90% of ωB97M-V's value. They share the structures and the model of the water, whose errors aren't in that spread.", "in_another_continuum": {"ωB97M-V in C-PCM": 0.1}, "repeats": {"ωB97M-V": 3.85, "ωB97M-V/def2-QZVPPD": 4.38, "ωB97M-V by Psi4": 4.19}}], "free_energy's_parts_kJ_per_mol": {"ωB97M-V energy in a vacuum": -1442.5, "ωB97M-V SMD solvation": 259.6, "the protons' cited hydration": 1112.5, "B3LYP-D4 nuclear motion, with spin and symmetry": 48.4, "total with no outer waters": -22.0, "ωB97M-V change to the model with outer waters": 24.1, "total with 12 outer waters": 2.1}, "species": [{"species": "[HfCl₂(OH)₂(H₂O)₂]", "spin": "singlet", "coordination_number": 6, "shape": "distorted octahedral", "opposite_each_other": ["Cl and Cl", "H₂O and OH", "H₂O and OH"], "bonds_to_the_centre": [{"donor": "Cl", "B3LYP-D4_lengths_Å": [2.498, 2.498], "ωB97M-V_bond_orders": [0.69, 0.69]}, {"donor": "OH", "B3LYP-D4_lengths_Å": [1.967, 1.968], "ωB97M-V_bond_orders": [0.95, 0.95]}, {"donor": "H₂O", "B3LYP-D4_lengths_Å": [2.315, 2.323], "ωB97M-V_bond_orders": [0.32, 0.31]}], "ωB97M-V_charges_e": {"Hf": 1.5, "Cl, on average": -0.53, "H₂O, on average": 0.18, "OH, on average": -0.41}, "most_positive_proton": {"on": "O", "ωB97M-V_charge_e": 0.442, "B3LYP-D4_bond_length_Å": 0.972}, "ωB97M-V_levels_eV": {"highest filled": -10.524, "lowest empty": 0.527}, "ωB97M-V_dipole_D": 11.31, "ωB97M-V_SMD_solvation_energy_kJ_per_mol": -137.3, "CCSD_T1_diagnostic": 0.014, "B3LYP-D4_zero_point_energy_kJ_per_mol": 193.4, "symmetry_number": 2, "searched": {"relaxations by the learned potential": 264, "constitutions ranked by DFT": 14, "forms that DFT began to relax": 6}, "other_forms": [{"form": "[HfCl₂(OH)₂(H₂O)₃]", "spin": "singlet", "shape": "capped octahedral", "donors": {"Cl": 2, "H₂O": 3, "OH": 2}, "free_energy_above_it_with_no_outer_waters_kJ_per_mol": {"ωB97M-V": 26.2, "PBE0-D3(BJ)": 32.0, "r²SCAN-D4": 25.8, "LC-ωPBE-D3(BJ)": 33.6}}], "its_clusters_with_outer_waters": [{"hydrogen_bonds_given_to_the_outer_waters": 5, "hydrogen_bonds_taken_from_them": 2, "ωB97M-V_charge_on_them_e": 0.28, "B3LYP-D4_bonds_to_the_centre_Å": {"Cl": [2.507, 2.511], "OH": [1.998, 2.012], "H₂O": [2.222, 2.252]}, "ωB97M-V_chemical_potential_less_that_with_no_outer_waters_kJ_per_mol": -13.6}]}, {"species": "Cl⁻", "spin": "singlet", "ωB97M-V_most_negative_donor's_charge_e": -1.0, "ωB97M-V_levels_eV": {"highest filled": -8.9, "lowest empty": 2.17}, "ωB97M-V_dipole_D": 0.0, "ωB97M-V_SMD_solvation_energy_kJ_per_mol": -269.7, "CCSD_T1_diagnostic": 0.0066, "B3LYP-D4_zero_point_energy_kJ_per_mol": 0.0, "symmetry_number": 1, "its_clusters_with_outer_waters": [{"hydrogen_bonds_given_to_the_outer_waters": 0, "hydrogen_bonds_taken_from_them": 4, "ωB97M-V_charge_on_them_e": -0.25, "ωB97M-V_chemical_potential_less_that_with_no_outer_waters_kJ_per_mol": -32.2}, {"hydrogen_bonds_given_to_the_outer_waters": 0, "hydrogen_bonds_taken_from_them": 4, "ωB97M-V_charge_on_them_e": -0.27, "ωB97M-V_chemical_potential_less_that_with_no_outer_waters_kJ_per_mol": -30.5}, {"hydrogen_bonds_given_to_the_outer_waters": 0, "hydrogen_bonds_taken_from_them": 4, "ωB97M-V_charge_on_them_e": -0.26, "ωB97M-V_chemical_potential_less_that_with_no_outer_waters_kJ_per_mol": -31.9}]}, {"species": "[HfCl₃(OH)(H₂O)₂]", "spin": "singlet", "coordination_number": 6, "shape": "octahedral", "opposite_each_other": ["Cl and Cl", "Cl and H₂O", "H₂O and OH"], "bonds_to_the_centre": [{"donor": "Cl", "B3LYP-D4_lengths_Å": [2.444, 2.472, 2.474], "ωB97M-V_bond_orders": [0.83, 0.75, 0.74]}, {"donor": "OH", "B3LYP-D4_lengths_Å": [1.915], "ωB97M-V_bond_orders": [1.09]}, {"donor": "H₂O", "B3LYP-D4_lengths_Å": [2.274, 2.299], "ωB97M-V_bond_orders": [0.34, 0.32]}], "ωB97M-V_charges_e": {"Hf": 1.36, "Cl, on average": -0.48, "OH": -0.32, "H₂O, on average": 0.2}, "most_positive_proton": {"on": "O", "ωB97M-V_charge_e": 0.447, "B3LYP-D4_bond_length_Å": 0.972}, "ωB97M-V_levels_eV": {"highest filled": -10.471, "lowest empty": 0.496}, "ωB97M-V_dipole_D": 9.79, "ωB97M-V_SMD_solvation_energy_kJ_per_mol": -116.6, "CCSD_T1_diagnostic": 0.0134, "B3LYP-D4_zero_point_energy_kJ_per_mol": 166.8, "symmetry_number": 1, "searched": {"relaxations by the learned potential": 352, "constitutions ranked by DFT": 17, "forms that DFT began to relax": 9}, "other_forms": [{"form": "[HfCl₃(OH)(H₂O)₃]", "spin": "singlet", "shape": "pentagonal bipyramidal", "donors": {"Cl": 3, "H₂O": 3, "OH": 1}, "free_energy_above_it_with_no_outer_waters_kJ_per_mol": {"ωB97M-V": 12.9, "PBE0-D3(BJ)": 19.3, "r²SCAN-D4": 12.9, "LC-ωPBE-D3(BJ)": 19.3}}], "B3LYP-D4_harmonic_wavenumbers_cm⁻¹": "24i 88 91 97 117 130 133 145 164 174 203 223 262 270 279 285 295 310 326 346 551 570 657 1570 1580 3733 3742 3807 3818 3902", "B3LYP-D4_atoms_Å": "Hf 0.000 0.000 0.000; Cl 0.573 -1.775 1.580; Cl -2.441 -0.388 0.033; Cl 2.271 0.274 -0.942; O 0.056 1.445 1.255; O -0.101 -1.622 -1.626; O -0.562 1.371 -1.725; H 0.087 2.178 1.878; H -0.837 -2.250 -1.715; H 0.074 1.623 -2.415; H 0.686 -2.058 -1.992; H -1.438 1.344 -2.145", "forms_compared_with_outer_waters": {"about": "Each is from its own search, and as DFT left it. Their free energies are by ωB97M-V and the learned potential's vibrations, and are unsure by about 10 kJ/mol. ", "forms": [{"form": "[HfCl₃(OH)(H₂O)₂]", "spin": "singlet", "shape": "octahedral", "donors": {"Cl": 3, "OH": 1, "H₂O": 2}, "free_energy_kJ_per_mol": 0}, {"form": "[HfCl₃(OH)(H₂O)₃]", "spin": "singlet", "shape": "pentagonal bipyramidal", "donors": {"Cl": 3, "H₂O": 3, "OH": 1}, "free_energy_kJ_per_mol": 19}]}, "its_clusters_with_outer_waters": [{"hydrogen_bonds_given_to_the_outer_waters": 5, "hydrogen_bonds_taken_from_them": 3, "ωB97M-V_charge_on_them_e": 0.37, "B3LYP-D4_bonds_to_the_centre_Å": {"Cl": [2.473, 2.484, 2.501], "OH": [1.971], "H₂O": [2.201, 2.23]}, "ωB97M-V_chemical_potential_less_that_with_no_outer_waters_kJ_per_mol": -23.0}], "the_first_cluster's_B3LYP-D4_atoms_Å": "Hf 0.000 0.000 0.000; Cl 0.868 0.655 2.222; Cl -2.343 -0.068 0.824; Cl 2.321 -0.302 -0.881; O -0.205 1.803 -0.768; O 0.070 -2.165 0.529; O -0.797 -0.826 -1.878; H -1.010 2.270 -1.108; H -0.748 -2.622 0.880; H -0.261 -1.352 -2.550; H 0.477 -2.853 -0.088; H -1.461 -0.273 -2.406; O 0.976 -4.095 -1.023; H 0.267 -4.291 -1.675; H 1.725 -3.786 -1.577; O -2.466 2.853 -1.855; H -2.614 2.047 -2.409; H -2.305 3.570 -2.486; O -1.936 0.543 -5.823; H -2.239 -0.242 -6.304; H -0.964 0.409 -5.697; O 2.881 -2.927 -2.695; H 3.148 -2.134 -2.196; H 3.690 -3.277 -3.100; O 0.992 2.171 -3.285; H 0.537 2.972 -3.584; H 0.618 1.993 -2.390; O -2.637 0.485 -3.191; H -2.444 0.494 -4.163; H -3.421 -0.107 -3.066; O 0.702 0.237 -5.166; H 0.835 0.940 -4.474; H 1.399 0.375 -5.825; O 0.473 -2.102 -3.791; H 0.606 -1.326 -4.389; H 1.372 -2.392 -3.518; O -2.118 -3.572 1.132; H -2.472 -3.417 0.221; H -2.740 -3.121 1.723; O -2.725 -2.920 -1.468; H -2.274 -3.562 -2.064; H -2.098 -2.167 -1.464; O -4.636 -1.310 -2.649; H -5.037 -1.724 -3.428; H -4.041 -1.998 -2.265; O -0.973 -4.328 -3.058; H -0.548 -3.588 -3.548; H -1.056 -5.059 -3.689"}], "run_times": ["a search by a learned potential (OrbMol-v2, with a cheap continuum), with single points by B3LYP-D4 in C-PCM water in PySCF, 3 runs (3 to 21 atoms): 18 to 213 s each on 8 vCPUs (AMD EPYC).", "relaxation of the likeliest forms by B3LYP-D4 in C-PCM water, in PySCF, 2 runs (18 to 19 atoms): 336 to 701 s each on 8 vCPUs (AMD EPYC).", "a search by a learned potential (OrbMol-v2, with a cheap continuum), with single points and forces by B3LYP-D4 in C-PCM water in PySCF, 2 runs (19 to 21 atoms): 187 to 288 s each on 8 vCPUs (AMD EPYC).", "relaxation of the likeliest forms by B3LYP-D4 in C-PCM water, in PySCF (3 atoms): 17 s on 4 vCPUs (AMD EPYC).", "vibrations by B3LYP-D4 in C-PCM water, in PySCF (3 atoms): 5 s on 4 vCPUs (AMD EPYC).", "def2-TZVPD single points in PySCF, in four functionals in SMD water, and in ωB97M-V also in C-PCM and a vacuum, 9 runs (1 to 16 atoms): 9 to 443 s each on 4 vCPUs (AMD EPYC, Intel Xeon).", "vibrations by B3LYP-D4 in C-PCM water, in PySCF, 4 runs (12 to 16 atoms): 152 to 311 s each on 16 vCPUs (AMD EPYC).", "a search for forms with more bound waters by a learned potential (OrbMol-v2, with a cheap continuum), with single points by B3LYP-D4 in C-PCM water in PySCF, 2 runs (18 to 19 atoms): 50 to 87 s each on 8 vCPUs (AMD EPYC).", "a search of outer waters by a learned potential (OrbMol-v2, with a cheap continuum), 6 runs (37 to 51 atoms): 419 to 964 s each on 32 vCPUs (AMD EPYC).", "relaxation with outer waters by B3LYP-D4 in C-PCM water, in PySCF, 9 runs (37 to 51 atoms): 310 to 930 s each on 16 vCPUs (AMD EPYC, Intel Xeon).", "a search of outer waters by a learned potential (OrbMol-v2, with a cheap continuum), with a closed-shell stand-in for the centre, 3 runs (48 to 51 atoms): 638 to 1,362 s each on 32 vCPUs (AMD EPYC, Intel Xeon).", "vibrations with outer waters by B3LYP-D4 in C-PCM water, in PySCF, 7 runs (37 to 49 atoms): 642 to 2,192 s each on 32 vCPUs (AMD EPYC, Intel Xeon).", "def2-TZVPD single points in PySCF, in three functionals in SMD water, 3 runs (48 to 51 atoms): 801 to 1,319 s each on 16 vCPUs (AMD EPYC, Intel Xeon).", "single point by B3LYP-D4 in C-PCM water, in PySCF (1 atoms): 11 s on 4 vCPUs (AMD EPYC).", "def2-TZVPD single points in PySCF, in three functionals in SMD water, 3 runs (37 atoms): 535 to 639 s each on 8 vCPUs (AMD EPYC, Intel Xeon).", "ωB97M-V/def2-QZVPPD single point in SMD water, in PySCF, 4 runs (1 to 13 atoms): 5 to 176 s each on 4 vCPUs (AMD EPYC)."]}